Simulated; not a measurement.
{"formula": "FeCo14Ge", "space_group": "P4/mmm", "property": "Bader charges", "method": {"name": "r²SCAN, with Bader's analysis of the density", "program": "our DFT code", "known_error": "In our tests on over 100 crystals, our DFT code's and VASP's mean charges of an element differed by 0.01 e in the median, and by about 0.3 e at most, in perchlorates, where our DFT code's match a calculation with all the electrons."}, "notes": ["Sites are numbered by element in the order of the structure's list, and are given only where an element's atoms differ by 0.05 e or more.", "A Bader charge is not an oxidation state: in a salt it's usually smaller, and in an alloy it also counts how the atoms share the space.", "Our own script averages the atoms' charges, and gives any maximum of the density on a bond between two like atoms of a non-metal or metalloid to those atoms.", "Electrons between the atoms, as in an electride, count as an atom's unless the density has a maximum there.", "The remaining notes are on the crystal's structure and ground state.", "r²SCAN puts the magnetic metals Cr, Fe and Co too low in energy beside many of their compounds, so one that has been made can seem unstable, most of all where that element is among its competing phases.", "r²SCAN can give a metal moments that are too large, or that the real one lacks, and can choose the wrong order."], "values": {"mean_charges_e": {"Fe": 0.29, "Co": -0.01, "Ge": -0.09}, "charges_of_unlike_sites_e": {"Co1": 0.0, "Co2": 0.02, "Co3": -0.01, "Co4": -0.05, "Co5": -0.01}, "mean_basin_volumes_Å3": {"Fe": 10.7, "Co": 10.9, "Ge": 13.3}}, "structure": {"cell": {"a": 4.979, "c": 7.136}, "sites": [["Fe", "1a", 0, 0, 0], ["Co", "1b", 0, 0, 0.5], ["Co", "1d", 0.5, 0.5, 0.5], ["Co", "2e", 0, 0.5, 0.5], ["Co", "2f", 0, 0.5, 0], ["Co", "8r", 0.2486, 0.2486, 0.257], ["Ge", "1c", 0.5, 0.5, 0]], "relaxed_in": "r²SCAN", "starting_structure": "a calculated one from the Alexandria database"}, "ground_state": {"method": "r²SCAN", "program": "our DFT code", "energy_above_hull_meV_per_atom": 67, "magnetic_order": "ferromagnetic"}, "run_times": {"this_property": ["Our DFT code, r²SCAN single point with Bader charges (16 atoms, 1,210 k-points, spin-polarised): 2.1 min on 16 vCPUs (AMD EPYC)."]}}